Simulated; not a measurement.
{"formula": "K2NiP2", "space_group": "Cmcm", "property": "refractive index and optical absorption", "method": {"name": "r²SCAN by independent particles, moved to HSE06's gap, without excitons, local fields, phonons or spin–orbit coupling", "program": "dft"}, "notes": ["The onsets share the error of HSE06's gap. In our tests on eight compounds of Cr, Fe, Co or Ni without moments, HSE06's gap was always wider than the measured one, by 0.5 to 2.3 eV, about as much as it lay above plain r²SCAN's.", "Coordinates of k are in the reciprocal axes of the conventional cell."], "caution": "Some of these results are doubtful; see the notes after them.", "structure": {"cell": {"a": 6.407, "b": 13.724, "c": 5.55}, "sites": [["K", "4c", 0, 0.2125, 0.25], ["K", "4c", 0, 0.5843, 0.25], ["Ni", "4a", 0, 0, 0], ["P", "8g", 0.1698, 0.8998, 0.25]], "relaxed_in": "r²SCAN", "starting_structure": "a measured one from the Crystallography Open Database"}, "values": {"refractive_index_at_long_wavelengths": 2.59, "electronic_permittivity": 6.7, "refractive_index_at_589_nm": 3.3, "refractive_index_at_589_nm_by_polarisation": {"along a": 2.78, "along b": 2.95, "along c": 4.04}, "birefringence_at_long_wavelengths": 0.405, "birefringence_at_589_nm": 1.26, "abbe_number": null, "onset_of_direct_absorption_at_1_per_μm_eV": 2.12, "onset_above_band_gap_eV": 0.27, "onset_of_direct_absorption_at_10_per_μm_eV": 2.42, "direct_absorption_at_589_nm_per_μm": 0.51, "efficiency_of_an_ideal_solar_cell_0.5_μm_thick_by_direct_absorption_percent": 18.4}, "ground_state": {"method": "r²SCAN", "program": "dft", "energy_above_hull_meV_per_atom": 0, "magnetic_order": "none"}, "notes_on_the_results": {"notes": ["The shift to HSE06's gap, of 1.09 eV, is probably set by d or f levels. It would then be false for the other transitions, and this spectrum far from the real one.", "Every transition is moved up by 1.09 eV, which makes the least direct gap 1.87 eV, as in HSE06. That is also its band gap, to within 0.02 eV.", "The transition across r²SCAN's least direct gap, at the zone-boundary point k = (0.5, 0.5, 0), is forbidden or nearly so: its Kane energy 2|p|²/m is under 0.01 eV. The first transition at that point whose mean Kane energy is 1 eV or more lies 0.87 eV higher.", "Some polarisation reaches 1 per μm at 2.11 eV, and at 2.34 eV all of them do, a spread of 0.22 eV. By axis, it is first reached at 2.17 eV along a, 2.34 eV along b and 2.11 eV along c.", "Up to 9 eV, the mean ε₂, smoothed, has peaks of 12 at 2.8 eV, 6.6 at 4.3 eV, 5.1 at 5.7 eV and 5.0 at 7.6 eV.", "Light of 589 nm lies above the direct gap, so the index there is the real part of a complex one, which we haven't tested and which can change fast with the wavelength. The mean index rises by 1.1448 from 656 to 486 nm, for an Abbe number of 2.0, which doesn't count, since the crystal absorbs at or near those wavelengths.", "Sunlight (AM1.5G) offers 18.2 mA/cm² above the band gap of 1.85 eV, of which a film 500 nm thick on a mirror, with no reflection at its front, absorbs 13.0. With only the radiative loss of a perfect absorber with that gap, a film's efficiency would be 18.4%. That is as uncertain as the absorption near the edge.", "The shift exceeds the gap that it corrects, so the strength of the absorption near the edge is uncertain.", "The remaining notes are on the crystal's structure and ground state.", "At its size, the gap in r²SCAN is typically 20 to 40% too narrow, by our tests, and can be under half the real one."], "on_the_method": {"known_error": "In our test on pyrite, in which so large a shift was set by d levels, this method put the edge of absorption over 1 eV too high."}}, "run_times": {"this_property": ["HSE06 single point with band energies (10 atoms, 75 k-points, bands at 8 k-points): 23 s on 16 vCPUs (AMD EPYC).", "r²SCAN single point with independent-particle optics, 2 runs (10 atoms, 160 k-points): 16 s (1 k-point for the optics, 26 empty bands) and 5.3 min (56 empty bands) on 4 vCPUs (AMD EPYC).", "Together these used 28 vCPU-minutes."]}}